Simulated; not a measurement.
{"formula": "ZnF2", "space_group": "P4_2/mnm", "property": "the elastic constants, and the bulk, shear and Young's moduli", "method": {"name": "small strains, starting from the crystal as relaxed in rVV10", "program": "VASP 6.6.1", "run_in": "rVV10", "as_run": ["VASP strained the relaxed crystal, in rVV10."], "in_general": "The cell is strained slightly along each independent direction, its atoms are relaxed, and the elastic constants are read from the stresses, in the ground state's own method and magnetic order. The moduli are Hill's means for a dense polycrystal at 0 K. They say how a perfect crystal gives at first, and nothing of when it yields or breaks. Our DFT code, VASP or ABINIT gives the forces and stresses, and our own scripts fit the constants to them. Outside our DFT code they also relax the atoms, and they correct VASP's stress for its cutoff."}, "notes": ["VASP strained the relaxed crystal, in rVV10."], "caution": "Some of these results are doubtful; see the notes after them.", "structure": {"cell": {"a": 4.766, "c": 3.189}, "sites": [["Zn", "2a", 0, 0, 0], ["F", "4f", 0.3032, 0.3032, 0]], "relaxed_in": "rVV10", "starting_structure": "a measured one from the Crystallography Open Database"}, "values": {"bulk_modulus_in_GPa": null, "shear_modulus_in_GPa": null, "Young's_modulus_in_GPa": null}, "notes_on_the_results": {"notes": ["Stiffness: no reliable result. Two cells with opposite strains lie on average 0.04 meV per atom lower than they would if their stress were linear in the strain, so the stresses give no reliable elastic constants. That happens where the atoms are about to shift off their places, and any strain of that kind tips them.", "A linear fit to the stresses all the same gives, in GPa, C₁₁ = 121, C₁₂ = 96.8, C₁₃ = 89.1, C₃₃ = 186, C₄₄ = 32.7, C₆₆ = 78.2 (atoms relaxed under strains of about 1%, x along a and y in the plane of a and b). Hill's mean of those gives a bulk modulus of 107 GPa and a shear modulus of 33.0 GPa. These numbers may be far off, and don't count as results."]}, "run_times": {"this_calculation": ["The learned potential PET-OMat, finite-difference Hessian to precondition DFT's relaxation, 5 runs (6 atoms): 7 to 18 s each on 4 vCPUs (AMD EPYC), summing to 75 s.", "VASP, rVV10 relaxation in a fixed cell for the elastic constants, 5 runs (6 atoms, 250 k-points): from 37 s (2 steps) to 2.2 min (3 steps) on 16 vCPUs, summing to 6.5 min.", "Together these used 1.8 vCPU-hours."]}}